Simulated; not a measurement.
{"formula": "ZrSe3", "space_group": "Cmcm", "property": "Seebeck coefficient against doping and temperature", "of": {"carriers": "electrons"}, "method": {"name": "Boltzmann equation at a constant relaxation time, on HSE06's bands with spin–orbit coupling, as our own script fitted them to its levels and r²SCAN's", "program": "The DFT code and BoltzTraP2 26.3.1", "known_error": "In our tests on 16 doped crystals with gaps under 1 eV in r²SCAN, it missed 66 measured coefficients by 20 μV/K in the median, and nine in ten by under 70."}, "notes": ["BoltzTraP2 interpolated the bands from 392 k-points that symmetry leaves distinct, and misses further points near the edges by about 1 meV.", "Each mass is that of one parabolic band with as many electrons and the same conductivity or Seebeck coefficient. Those are of the electrons alone, and count the undoped crystal's own among them.", "While one sign of carrier conducts, the coefficient depends on how the relaxation time changes with energy, and not on its length. The second set of values has scattering in proportion to the density of states, which in doped crystals missed measurements by more, nearly always falling short, and sometimes had the wrong sign.", "Doping only moves the Fermi level in the static crystal's bands, which is crude at 10²¹ per cm³. Phonon drag and polarons are left out, and whether the crystal can be so doped or so heated isn't calculated."], "caution": "Some of these results are doubtful; see the notes after them.", "values": {"net_doping_per_cm3": [1e+18, 1e+19, 1e+20, 1e+21], "seebeck_coefficient_microvolt_per_K": {"300 K": [-537, -341, -162, -38], "600 K": [-623, -426, -232, -84], "900 K": [-532, -475, -282, -120]}, "seebeck_coefficient_with_scattering_by_density_of_states_microvolt_per_K": {"300 K": [-473, -280, -126, 5], "600 K": [-583, -386, -201, -25], "900 K": [-495, -431, -239, -63]}, "seebeck_coefficient_by_axis_microvolt_per_K": {"a": {"300 K": [-543, -347, -166, -37], "600 K": [-626, -428, -234, -82], "900 K": [-634, -478, -282, -118]}, "b": {"300 K": [-458, -260, -62, -92], "600 K": [-522, -324, -129, -118], "900 K": [-312, -382, -198, -129]}, "c": {"300 K": [-503, -307, -134, -71], "600 K": [-605, -415, -230, -140], "900 K": [386, -449, -321, -189]}}, "conductivity_over_relaxation_time_1e18_per_ohm_m_s": {"300 K": [0.079, 0.79, 7.8, 72], "600 K": [0.077, 0.77, 7.6, 72], "900 K": [0.1, 0.75, 7.4, 70]}, "conductivity_over_relaxation_time_by_axis_1e18_per_ohm_m_s": {"a": {"300 K": [0.22, 2.2, 22, 210], "600 K": [0.22, 2.2, 22, 210], "900 K": [0.28, 2.2, 21, 200]}, "b": {"300 K": [0.013, 0.12, 0.75, 1.1], "600 K": [0.006, 0.058, 0.43, 1.4], "900 K": [0.0058, 0.036, 0.3, 1.6]}, "c": {"300 K": [0.0078, 0.076, 0.63, 5.4], "600 K": [0.0062, 0.061, 0.58, 6.5], "900 K": [0.03, 0.065, 0.62, 7.7]}}, "undoped_seebeck_coefficient_microvolt_per_K": {"600 K": -339, "900 K": -282}, "undoped_seebeck_coefficient_with_scattering_by_density_of_states_microvolt_per_K": {"600 K": -314, "900 K": -266}, "undoped_seebeck_coefficient_by_axis_microvolt_per_K": {"a": {"600 K": -824, "900 K": -627}, "b": {"600 K": -109, "900 K": 70}, "c": {"600 K": 841, "900 K": 603}}, "undoped_conductivity_over_relaxation_time_1e18_per_ohm_m_s": {"600 K": 0.0019, "900 K": 0.063}, "undoped_conductivity_over_relaxation_time_by_axis_1e18_per_ohm_m_s": {"a": {"600 K": 0.0038, "900 K": 0.13}, "b": {"600 K": 0.00017, "900 K": 0.0045}, "c": {"600 K": 0.0015, "900 K": 0.051}}, "undoped_carriers_of_each_sign_per_cm3": {"600 K": 1.6e+16, "900 K": 5.8e+17}, "fermi_level_above_the_conduction_band_bottom_eV": {"300 K": [-0.09, -0.03, 0.05, 0.28], "600 K": [-0.24, -0.12, 0.01, 0.26], "900 K": [-0.4, -0.24, -0.05, 0.23]}, "conductivity_mass_in_electron_masses": {"300 K": [0.35, 0.36, 0.36, 0.39], "600 K": [0.37, 0.37, 0.37, 0.39], "900 K": [0.38, 0.38, 0.38, 0.4]}, "seebeck_mass_in_electron_masses": {"300 K": [1.4, 1.4, 1.5, 1.3], "600 K": [1.4, 1.4, 1.4, 1.5], "900 K": [1.4, 1.4, 1.4, 1.5]}, "highest_power_factor_over_relaxation_time_1e10_W_per_m_K2_s": {"300 K": 21, "600 K": 51, "900 K": 100}, "doping_at_that_power_factor_per_cm3": {"300 K": 1e+20, "600 K": 1e+21, "900 K": 1e+21}, "seebeck_coefficient_at_that_power_factor_microvolt_per_K": {"300 K": -140, "600 K": -84, "900 K": -120}, "with_a_coefficient_of_at_least_100_microvolt_per_K": {"highest_power_factor_over_relaxation_time_1e10_W_per_m_K2_s": {"600 K": 48}, "doping_at_that_power_factor_per_cm3": {"600 K": 3e+20}, "seebeck_coefficient_at_that_power_factor_microvolt_per_K": {"600 K": -153}}, "gap_of_these_bands_eV": 0.91}, "structure": {"cell": {"a": 5.436, "b": 19.131, "c": 3.763}, "sites": [["Zr", "4c", 0, 0.173, 0.25], ["Se", "4c", 0, 0.7232, 0.25], ["Se", "8g", 0.2162, 0.9121, 0.25]], "relaxed_in": "r²SCAN+rVV10", "starting_structure": "a calculated one from the Alexandria database"}, "ground_state": {"method": "r²SCAN+rVV10", "program": "dft", "energy_above_hull_meV_per_atom": 6, "magnetic_order": "none"}, "notes_on_the_results": {"notes": ["The bands are r²SCAN's, corrected by a fit to HSE06's own levels at 39 k-points. Near the edges the fit misses a point that is left out of it by about 7 meV, on average.", "The bands have a gap of 0.91 eV, against a gap of 0.52 eV in r²SCAN with spin–orbit coupling. HSE06 was made self-consistent on a thin k-mesh, which can widen a narrow gap by about 0.05 eV.", "Within 0.3 eV of their bottom, the conduction bands have minima at a point near k = (0.49, 0.01, 0) (2 valleys) and at the zone-boundary point k = (0, 1, 0) (one valley, 0.28 eV higher). Here k is in the reciprocal axes of the conventional cell. Near the valence band's top the fit misses one of HSE06's own levels by 36 meV. Valleys with a barrier of under 15 meV between them count as one.", "The undoped crystal's own electrons and holes change the coefficient by 10 μV/K or more up to 10¹⁸ per cm³ at 900 K, and the second set's often at heavier doping and lower temperature too. Those values hang on the gap, and on giving electrons and holes the same relaxation time.", "The undoped values hang on the gap, and the coefficient above all on the assumption that electrons and holes have the same relaxation time. At 600 K they hold only for a perfect crystal, since a real one's defects can outnumber so few carriers. At 300 K the gap is too wide for the sums to give them.", "The values without an axis are for grains of all orientations side by side. It can conduct under 5% as well along b and along c as it does at best, so the coefficient there is of little use, and a few carriers of the other sign can set it.", "The highest power factor is sought among the dopings of 10¹⁷ to 10²¹ per cm³ that give the coefficient the carriers' own sign, and leave the Fermi level within 0.5 eV of the gap. At 600 and 900 K it is still rising at one of those limits. At 600 K its coefficient is under 100 μV/K in size, so the carriers' own conduction of heat would leave a poor thermoelectric.", "The remaining notes are on the crystal's structure and ground state.", "The crystal lies 6 meV per atom above another structure of this formula, a measured one (COD 1538873) in space group P2_1/m.", "At its size, the gap in r²SCAN+rVV10 is typically 20 to 40% too narrow, by our tests, and can be under half the real one."]}, "run_times": {"this_property": ["r²SCAN single point, 2 runs (8 atoms): 6 s (48 k-points) and 10 s (192 k-points) on 4 vCPUs (AMD EPYC).", "r²SCAN single point with band energies, 3 runs (8 atoms, 120 k-points): from 12 s (bands at 26 k-points) to 22 s (bands at 127 k-points) on 4 vCPUs (AMD EPYC), summing to 47 s.", "r²SCAN+SOC single point with band energies, 8 runs (8 atoms, 96 k-points): from 11 s (bands at 8 k-points) to 24 s (bands at 63 k-points) on 16 vCPUs (AMD EPYC), summing to 2.5 min.", "Gaussian-process model of a hybrid's correction to the bands, 3 runs: 2 s each on 4 vCPUs (AMD EPYC), summing to 6 s.", "HSE06+SOC single point with band energies, 2 runs (8 atoms, 18 k-points, light settings): 70 s (bands at 13 k-points) and 80 s (bands at 18 k-points) on 16 vCPUs (AMD EPYC).", "BoltzTraP2, band interpolation and Boltzmann transport (8 atoms, 10 bands, 392 irreducible k-points): 20 s on 4 vCPUs (AMD EPYC).", "BoltzTraP2, band interpolation and search for valleys (8 atoms, 10 bands, 392 irreducible k-points): 15 s on 4 vCPUs (AMD EPYC).", "Together these used 87 vCPU-minutes."]}}